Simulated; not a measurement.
{"formula": "Gd3BiO7", "space_group": "P-1", "property": "electronic permittivity and Born charges", "method": {"name": "HSE06 perturbation theory, with the ions held, on the structure from r²SCAN, in its magnetic order", "program": "dft", "known_error": "In our tests of HSE06 on 15 magnetic insulators, beside four in which it gave no value or didn't finish, the electronic permittivity was typically 6% from the measured one, and no crystal's mean error was much over 10%, except in two compounds of Eu, whose values were 20 and 51% too high."}, "notes": ["The indices and the reflectance, at normal incidence, hold well below the gap and above the vibrations, and the polarisability is by Clausius and Mossotti's relation. A single permittivity is a mean over directions, and the single index and the reflectance follow from the mean electronic permittivity. The principal indices are listed lowest first, and the birefringence is their spread.", "Tensors have x along a and y in the plane of a and b, and a Born tensor is that of the atom at its site's listed position, with a row for each direction of the field. An element's sites are numbered in the structure's order.", "The structure's stability wasn't tested in HSE06.", "The values leave out spin–orbit coupling.", "The remaining notes are on the crystal's structure and ground state.", "The gap in r²SCAN is typically 20 to 30% too narrow, by our tests.", "r²SCAN can choose the wrong magnetic order, or give one to a crystal that really has none."], "caution": "The crystal's structure or ground state is in some doubt; see the notes after the results.", "structure": {"cell": {"a": 6.574, "b": 6.569, "c": 7.738, "alpha": 73.08, "beta": 89.76, "gamma": 81.45}, "sites": [["Gd", "2i", 0.2626, 0.479, 0.3856], ["Gd", "2i", 0.2689, 0.4638, 0.8824], ["Gd", "2i", 0.4617, 0.9953, 0.252], ["Bi", "1a", 0, 0, 0], ["Bi", "1b", 0, 0, 0.5], ["O", "2i", 0.0691, 0.6571, 0.6189], ["O", "2i", 0.0745, 0.6729, 0.039], ["O", "2i", 0.1161, 0.9063, 0.2742], ["O", "2i", 0.294, 0.0714, 0.514], ["O", "2i", 0.2974, 0.0744, 0.9521], ["O", "2i", 0.4427, 0.354, 0.1672], ["O", "2i", 0.4532, 0.3631, 0.6545]], "relaxed_in": "r²SCAN", "starting_structure": "a guess, made by putting other elements into another crystal's structure, and relaxing or resizing it with learned potentials"}, "values": {"electronic_permittivity": 4.32, "refractive_index": 2.08, "principal_refractive_indices": [2.058, 2.07, 2.11], "birefringence": 0.052, "reflectance_below_the_gap": 0.123, "electronic_polarisability_Å3_per_formula_unit": 19.8, "electronic_permittivity_tensor": [[4.33, 0.08, -0.02], [0.08, 4.4, 0.01], [-0.02, 0.01, 4.25]], "born_charges_e": [{"site": "Gd1", "mean": 3.93, "tensor": [[4.01, 0.37, -0.03], [0.3, 3.98, 0.08], [-0.03, 0.08, 3.81]]}, {"site": "Gd2", "mean": 3.98, "tensor": [[3.88, 0.09, -0.12], [-0.2, 3.86, 0.13], [-0.03, 0.1, 4.19]]}, {"site": "Gd3", "mean": 3.99, "tensor": [[3.95, -0.44, 0.15], [-0.21, 4.18, -0.12], [0.05, -0.14, 3.84]]}, {"site": "Bi1", "mean": 4.88, "tensor": [[4.87, 0.32, 0.18], [0.5, 4.46, 0.24], [0.75, -0.34, 5.32]]}, {"site": "Bi2", "mean": 4.84, "tensor": [[4.66, 0.12, -0.33], [-0.08, 5.01, 0.02], [-0.82, 0.53, 4.85]]}, {"site": "O1", "mean": -2.36, "tensor": [[-2.16, 0.11, -0.21], [0.01, -2.58, 0.35], [-0.12, 0.47, -2.33]]}, {"site": "O2", "mean": -2.23, "tensor": [[-2.0, 0.27, 0.13], [0.14, -2.78, -0.14], [0.1, -0.18, -1.92]]}, {"site": "O3", "mean": -2.31, "tensor": [[-2.03, 0.09, -0.04], [0.15, -1.83, -0.39], [-0.06, -0.4, -3.09]]}, {"site": "O4", "mean": -2.25, "tensor": [[-2.71, -0.17, -0.15], [-0.19, -1.89, -0.04], [-0.3, -0.13, -2.14]]}, {"site": "O5", "mean": -2.34, "tensor": [[-2.77, -0.09, 0.23], [-0.05, -2.04, -0.1], [0.38, -0.02, -2.21]]}, {"site": "O6", "mean": -2.61, "tensor": [[-2.32, -0.25, 0.06], [-0.14, -2.84, 0.08], [0.11, 0, -2.65]]}, {"site": "O7", "mean": -2.67, "tensor": [[-2.62, -0.2, 0.05], [-0.01, -2.79, 0.04], [-0.06, 0.13, -2.6]]}]}, "ground_state": {"method": "r²SCAN", "program": "dft", "energy_above_hull_meV_per_atom": 0, "magnetic_order": "antiferromagnetic", "kind_of_order_is_decided_in_this_method": false}, "notes_on_the_results": {"notes": ["The field's k-mesh was a little too coarse. So HSE06's response is corrected by half of the change that PBEsol shows from that mesh to a converged one, since HSE06's electronic permittivity changed by about that share in our tests. Uncorrected, the mean electronic permittivity is 4.27.", "The remaining notes are on the crystal's structure and ground state.", "An estimate puts this formula's other structure higher. It rests on a stored DFT result in the DFT code's r²SCAN+rVV10, shifted by a fit to the scale of the DFT code's r²SCAN. Only the shift depends on a structure that a learned potential relaxed.", "The magnetic order is undecided, since the lowest states are too close to rank with confidence."]}, "run_times": {"this_property": ["HSE06 single point (22 atoms, 18 k-points, spin-polarised): 4.9 min on 16 vCPUs (AMD EPYC).", "HSE06 DFPT permittivity and Born charges with their ground state (22 atoms, 18 k-points, spin-polarised): 15 min on 32 vCPUs (AMD EPYC).", "PBEsol single point (22 atoms, 36 k-points, spin-polarised): 74 s on 4 vCPUs (AMD EPYC).", "PBEsol single point (22 atoms, 140 k-points, spin-polarised): 79 s on 16 vCPUs (AMD EPYC).", "PBEsol single point with band energies, 3 runs (22 atoms, 140 k-points, spin-polarised): from 1.8 min (bands at 15 k-points) to 3.2 min (bands at 145 k-points) on 16 vCPUs (AMD EPYC), summing to 7.3 min.", "PBEsol DFPT permittivity and Born charges with their ground state, 2 runs (22 atoms, spin-polarised): 2.3 min (18 k-points) and 9.6 min (75 k-points, 144-point k-mesh for the field's response in a reduced basis) on 16 vCPUs (AMD EPYC).", "Together these used 15 vCPU-hours."]}}